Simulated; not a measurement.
{"formula": "RbTlSnF6", "space_group": "P-31c", "property": "spin–orbit splittings at the band edges", "method": {"name": "r²SCAN with spin–orbit coupling", "program": "dft", "known_error": "In our tests on 11 semiconductors with no atom heavier than tellurium, r²SCAN's split-off energies were typically 5% under the measured ones (in Carrier and Wei, arXiv:cond-mat/0403409), while its gaps are usually too narrow, and its spin splittings have had only one test against measurement (Sakano et al., arXiv:1205.3005)."}, "notes": ["The bands, and so the gap, were made self-consistent with spin–orbit coupling, with no atom moved.", "The crystal has an inversion, which with time reversal keeps every level twofold, so no band's spins are split.", "Coordinates of k are in the reciprocal axes of the conventional cell.", "The remaining notes are on the crystal's structure and ground state.", "Without spin–orbit coupling, the gap in r²SCAN of a halide of Tl or Pb is typically about 10% too narrow.", "With spin–orbit coupling a gap in r²SCAN is usually too narrow, so it needn't be nearer the real one than the gap without."], "values": {"r²SCAN_gap_without_the_coupling_eV": 4.47, "r²SCAN_gap_with_the_coupling_eV": 4.29, "valence_top_at": "near k = (0.67, −0.33, 0.21)", "conduction_bottom_at": "Γ", "valence_spin_splitting_meV": 0, "valence_spin_splitting_coefficient_α_eV_Å": 0, "conduction_spin_splitting_meV": 0, "conduction_spin_splitting_coefficient_α_eV_Å": 0}, "structure": {"cell": {"a": 6.78, "c": 8.451}, "sites": [["Rb", "2c", "1/3", "2/3", 0.25], ["Tl", "2b", 0, 0, 0], ["Sn", "2d", "2/3", "1/3", 0.25], ["F", "12i", 0.0959, 0.421, 0.6189]], "relaxed_in": "r²SCAN", "starting_structure": "a calculated one from the Alexandria database"}, "ground_state": {"method": "r²SCAN", "program": "dft", "energy_above_hull_meV_per_atom": 36, "magnetic_order": "none"}, "notes_on_the_results": {"notes": ["Without the coupling, neither edge is a threefold level that lies clear of the other bands, so no split-off energy is given."]}, "run_times": {"this_property": ["r²SCAN+SOC single point with band energies (18 atoms, 48 k-points, with a search for the band edges over many further k-points): 22 s on 16 vCPUs (Intel Xeon)."]}}